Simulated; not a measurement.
{"formula": "YSeF", "space_group": "Cmcm", "property": "effective masses", "method": {"name": "r²SCAN without spin–orbit coupling or phonons, as the bare bands' conductivity masses, averaged over each edge's carriers at 300 K", "program": "The DFT code and BoltzTraP2 26.3.1", "known_error": "In our tests against HSE06 with spin–orbit coupling, r²SCAN's mean masses were 8% off for the electrons of 12 semiconductors and 13% off for the holes of nine, which were mostly too light."}, "notes": ["A carrier's mass is the harmonic mean over directions.", "The distance to the next band is the least at one k-point, among the states within 0.1 eV of the edge.", "Coordinates of k are in the reciprocal axes of the conventional cell.", "The remaining notes are on the crystal's structure and ground state.", "The gap in r²SCAN is typically 20 to 30% too narrow, by our tests."], "values": {"electron_mass_mₑ": 2.0, "electron_masses_by_direction_mₑ": {"along a": 1.1, "along c": 2.1, "along b": 11}, "electron_density_of_states_mass_mₑ": 5.5, "effective_density_of_conduction_states_at_300_K_per_cm3": 3.3e+20, "conduction_bottom_at": "near k = (0, 1, 0.43)", "distance_to_the_next_conduction_band_eV": 0.0, "hole_mass_mₑ": 0.77, "hole_masses_by_direction_mₑ": {"along c": 0.41, "along a": 0.76, "along b": 9.6}, "hole_density_of_states_mass_mₑ": 1.3, "effective_density_of_valence_states_at_300_K_per_cm3": 3.6e+19, "valence_top_at": "Γ", "distance_to_the_next_valence_band_eV": 0.28}, "structure": {"cell": {"a": 5.604, "b": 11.467, "c": 4.092}, "sites": [["Y", "4c", 0, 0.1457, 0.25], ["Se", "4c", 0, 0.6685, 0.25], ["F", "4c", 0, 0.9425, 0.25]], "relaxed_in": "r²SCAN", "starting_structure": "a calculated one from the Materials Project"}, "ground_state": {"method": "r²SCAN", "program": "dft", "energy_above_hull_meV_per_atom": 12, "magnetic_order": "none"}, "notes_on_the_results": {"notes": ["The remaining notes are on the crystal's structure and ground state.", "The crystal's relaxation began in space group Pnma with 12 atoms in the primitive cell, and ended within 0.03 Å of the higher symmetry of space group Cmcm."]}, "run_times": {"this_property": ["r²SCAN single point with band energies, 5 runs (6 atoms, 64 k-points): from 6 s (bands at 1 k-point) to 19 s (bands at 259 k-points) on 4 vCPUs (AMD EPYC), summing to 66 s.", "r²SCAN single point with band energies, 2 runs (6 atoms, 64 k-points, bands at 320 k-points): 7 to 8 s each on 16 vCPUs (AMD EPYC).", "BoltzTraP2, band interpolation and Boltzmann transport (6 atoms, 4 bands, 705 irreducible k-points): 31 s on 4 vCPUs (Intel Xeon).", "Together these used 10 vCPU-minutes."]}}